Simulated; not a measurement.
{"formula": "Cu3Ag17", "space_group": "P1", "property": "orbital make-up of the electronic states", "method": {"name": "r²SCAN, with Löwdin's projections of the states", "program": "our DFT code", "known_error": "In our tests on 61 crystals, our DFT code and VASP agreed within 0.05 eV on a centre and 1 point on a share nine times in ten, but another choice of orbitals often changes a share by 10 to 60% of itself, and typically moves a centre by 0.1 eV, or by 0.3 for an early metal's d and 0.7 for a metal's p."}, "notes": ["Our DFT code projects the states on free atoms' orbitals, made orthogonal by Löwdin's method, and our own script averages over energy, so counts and shares are approximate.", "A shell's centre is the mean energy of the middle 80% of its filled states, over all its element's atoms, and its marks are the means around their 10% and 90% points. Its count includes its share of the bonds, so a formally empty shell has one too.", "Energies are from the Fermi level, and states are counted down to −12 eV. A shell may have gaps between its marks, so its centre is a mean and needn't be a level. Weight in a distant band can pull a mark far out, and the centre too.", "Densities of states are of both spins, and are converged to about 5%, except beside narrow peaks and in dips. Those at the Fermi level are averaged over about 0.1 eV, so beside a steep edge they take in its tail."], "caution": "Some of these results are doubtful; see the notes after them.", "values": {"filled_shells": {"Cu 3d": {"electrons_per_atom": 9.8, "centre_eV": -2.44, "lower_mark_eV": -3.8, "upper_mark_eV": -1.9}, "Ag 4d": {"electrons_per_atom": 9.9, "centre_eV": -4.84, "lower_mark_eV": -6.2, "upper_mark_eV": -3.4}}, "states_at_the_fermi_level_per_eV_per_atom": 0.25, "mean_states_per_eV_per_atom_in_ranges_from_the_fermi_level": {"−1.5 to 0 eV": 0.25, "−0.3 to 0 eV": 0.25, "0 to 0.3 eV": 0.26, "0 to 1.5 eV": 0.26}, "shares_at_the_fermi_level_percent": {"Ag 4d": 13, "Cu 3d": 5, "the rest": 83}, "states_at_the_fermi_level_per_eV_per_atom_of_its_element": {"Cu 3d": 0.081, "Ag 4d": 0.037}}, "structure": {"cell": {"a": 6.389, "b": 7.528, "c": 7.584, "alpha": 84.71, "beta": 65.16, "gamma": 89.45}, "sites": [["Cu", "1a", 0, 0, 0], ["Cu", "1a", 0.0985, 0.0964, 0.6291], ["Cu", "1a", 0.4223, 0.9541, 0.7176], ["Ag", "1a", 0.0389, 0.553, 0.3168], ["Ag", "1a", 0.14, 0.658, 0.9115], ["Ag", "1a", 0.1889, 0.1979, 0.2264], ["Ag", "1a", 0.2398, 0.7617, 0.5139], ["Ag", "1a", 0.2879, 0.2844, 0.8212], ["Ag", "1a", 0.3345, 0.8584, 0.1022], ["Ag", "1a", 0.3902, 0.4001, 0.4219], ["Ag", "1a", 0.4911, 0.4996, 0.0157], ["Ag", "1a", 0.5375, 0.0523, 0.3255], ["Ag", "1a", 0.5859, 0.6067, 0.6173], ["Ag", "1a", 0.6536, 0.1468, 0.9192], ["Ag", "1a", 0.6931, 0.7099, 0.2068], ["Ag", "1a", 0.7421, 0.2433, 0.5293], ["Ag", "1a", 0.7898, 0.8115, 0.8073], ["Ag", "1a", 0.8449, 0.3455, 0.1201], ["Ag", "1a", 0.8881, 0.9055, 0.412], ["Ag", "1a", 0.9452, 0.4491, 0.7162]], "relaxed_in": "r²SCAN", "starting_structure": "a calculated one from the Open Quantum Materials Database"}, "ground_state": {"method": "r²SCAN", "program": "our DFT code", "energy_above_hull_meV_per_atom": 54, "magnetic_order": "none"}, "notes_on_the_results": {"notes": ["Within 1.5 eV of the Fermi level the density of states, per eV and atom and averaged over about 0.1 eV, is highest (0.27) at +0.25 eV. Within 1.5 eV of the Fermi level it is lowest (0.24) at −1.10 eV.", "The rest of the states lies in shells that aren't named, such as most elements' outer s, or in no orbital, as between the atoms. At the Fermi level it is so large that the named shells are a poor description. Most metals' empty p shells aren't projected on, so their neighbours' counts and shares take in part of that weight."]}, "run_times": {"this_property": ["Our DFT code, r²SCAN single point with density of states (20 atoms, 150 k-points, 1,080-point k-mesh for the density of states): 20 min on 16 vCPUs (Intel Xeon)."]}}